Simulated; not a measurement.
{"formula": "Al2SiO5", "space_group": "Pnma", "property": "point defect", "of": {"defect": "interstitial O"}, "method": {"name": "HSE06 supercell at one k-point, with the atoms held where r²SCAN left them after a search in PBEsol, and corrected for its size", "program": "VASP 6.6.1, with our DFT code for the band gap and the permittivities, and pydefect 0.10.1 for the correction"}, "notes": ["Charges from +2 to −2 were calculated, in a supercell of 64 atoms whose images lie 9.5 Å apart. There, at one mean-value k-point, away from Γ, VASP relaxed 16 defect structures with PBEsol, and then, with r²SCAN, the best at each charge that the defect held. A relaxation stops, often at its first step in the second functional, once it is predicted to gain under 4 meV more in the first or 8 meV in the second, and that gain is counted. One that runs out of steps may have up to 50 meV left. The size correction (after Kumagai and Oba) uses a static permittivity of 6.5 to 7.5 by axis.", "Each charge's spin was chosen at a k-point that splits degenerate levels, and in PBEsol unless another came close there, so a higher one may be the true one. Only its likeliest places were calculated, so a lower one may have been missed. Only the nearest neighbours are listed, so longer bonds may be left out.", "The remaining notes are on the crystal's structure and ground state.", "The gap in r²SCAN is typically 20 to 30% too narrow, by our tests."], "caution": "Some of these results are doubtful; see the notes after them.", "values": {"host_band_gap_eV": 7.07, "stable_charges": [2, 1, 0, -1, -2], "transition_levels": [{"charges": "+2/+1", "above_valence_band_eV": 0.73, "below_conduction_band_eV": 6.34}, {"charges": "+1/0", "above_valence_band_eV": 1.69, "below_conduction_band_eV": 5.38}, {"charges": "0/-1", "above_valence_band_eV": 3.0, "below_conduction_band_eV": 4.07}, {"charges": "-1/-2", "above_valence_band_eV": 3.41, "below_conduction_band_eV": 3.67}]}, "structure": {"cell": {"a": 7.68, "b": 5.767, "c": 7.499}, "sites": [["Al", "4a", 0, 0, 0], ["Al", "4c", 0.1549, 0.25, 0.3575], ["Si", "4c", 0.3403, 0.25, 0.8464], ["O", "4c", 0.0017, 0.25, 0.5231], ["O", "4c", 0.0665, 0.25, 0.1431], ["O", "4c", 0.4091, 0.25, 0.6399], ["O", "8d", 0.2227, 0.0143, 0.8742]], "relaxed_in": "r²SCAN", "starting_structure": "a measured one from the Crystallography Open Database"}, "ground_state": {"method": "r²SCAN", "program": "our DFT code", "energy_above_hull_meV_per_atom": 0, "magnetic_order": "none"}, "notes_on_the_results": {"notes": ["VASP then ran HSE06 on five of the defect's structures and on the perfect cell, with the atoms held. Those are the states that were stable in r²SCAN or might become so, and the hybrid hasn't tested any other charge. The valence-band top is the perfect cell's highest level, moved by r²SCAN's step from its k-point to the true top, and the gap of 7.1 eV is HSE06's by our DFT code.", "As the Fermi level rises through the gap, the defect's charge goes from +2 to +1, then 0, then −1, then −2. (+2/+1) lies 0.73 eV above the valence-band top and 6.34 eV below the conduction-band bottom. (+1/0) lies 1.69 eV above the valence-band top and 5.38 eV below the conduction-band bottom. (0/−1) lies 3.00 eV above the valence-band top and 4.07 eV below the conduction-band bottom. (−1/−2) lies 3.41 eV above the valence-band top and 3.67 eV below the conduction-band bottom.", "Counting from the valence-band top, the study from r²SCAN's energies, in the same gap, has (+2/+1) at 0.77 eV; (+1/0) at 1.64 eV; (0/−1) at 2.88 eV; (−1/−2) at 3.51 eV.", "At a charge of −2, it has 1 Si at 1.79 Å and 2 Al at 1.86 to 1.93 Å, and one O atom has moved 0.8 Å away from it. At a charge of −1, with one unpaired electron and 91% of the atoms' spin on two O, it has 1 Si at 1.76 Å, 1 Al at 1.84 Å and 1 O at 2.01 Å, and one O atom has moved 0.8 Å away from it. At a charge of 0, it has 1 O at 1.57 Å and 1 Al at 1.80 Å. At a charge of +1, with one unpaired electron and 67% of the atoms' spin on one O, it has 1 O at 1.38 Å, and one Al atom has moved 1.4 Å away from it. At a charge of +2, it has 2 O at 1.41 to 1.59 Å, and one Al atom has moved 1.4 Å away from it.", "At a charge of +2, HSE06 leaves a force of 1.4 eV/Å, net of any in the perfect cell, on an atom, so that state might gain up to some tenths of an eV by relaxing.", "In the study in r²SCAN, the last hole at a charge of +2 is bound hardly more deeply, if at all, than one that traps itself in the perfect crystal, which gains 1.06 eV with its self-interaction avoided. So it may belong or pass to the host, and that charge may not be stable. HSE06 often makes so wide a gap too narrow, by a few tenths of an eV or, in the widest, by over 2 eV, so levels may lie further from one edge or both than is given, and one just inside the true gap may be missed.", "Another form of this crystal is 5 meV per atom lower, so this one may be unstable to a distortion that this supercell can't hold."], "on_the_method": {"known_error": "This sort of defect wasn't checked systematically, but donors' levels deeper than 0.1 eV were 0.3 eV from measured ones on average, and anion vacancies' 0.5 eV."}}, "run_times": {"this_property": ["Our DFT code, r²SCAN single point (32 atoms, 36 k-points): 11 s on 4 vCPUs (AMD EPYC).", "Our DFT code, HSE06 single point with band energies (32 atoms, 16 k-points, bands at 2 k-points): 62 s on 16 vCPUs (AMD EPYC).", "Our DFT code, r²SCAN single point with band energies (32 atoms, 54 k-points, bands at 4 k-points): 15 s on 4 vCPUs (AMD EPYC).", "Our DFT code, r²SCAN DFPT Γ-point phonons, permittivity and Born charges with their ground state (32 atoms, 36 k-points, further k-points of its own for the field's response): 47 s on 16 vCPUs (AMD EPYC).", "pydefect, finite-size charge corrections, 20 runs: 2 s each on 4 vCPUs, summing to 40 s.", "Its runs, timed or not, include those on the perfect crystal, and the semilocal search for the defect's structures."]}}